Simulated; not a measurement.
{"formula": "CuC4ONH7Cl", "space_group": "C2/m", "property": "Bader charges", "method": {"name": "r²SCAN+rVV10, with Bader's analysis of the density", "program": "our DFT code", "known_error": "In our tests on over 100 crystals, our DFT code's and VASP's mean charges of an element differed by 0.01 e in the median, and by about 0.3 e at most, in perchlorates, where our DFT code's match a calculation with all the electrons."}, "notes": ["Sites are numbered by element in the order of the structure's list, and are given only where an element's atoms differ by 0.05 e or more.", "A Bader charge is not an oxidation state: in a salt it's usually smaller, and in an alloy it also counts how the atoms share the space.", "Our own script averages the atoms' charges, and gives any maximum of the density on a bond between two like atoms of a non-metal or metalloid to those atoms.", "The remaining notes are on the crystal's structure and ground state.", "r²SCAN binds monovalent Cu in halides too weakly against divalent Cu and the metal, by 0.3 to 0.5 eV for each Cu atom in our tests against measurement. So it makes the real CuCl, CuBr and CuI unstable, and halides with less Cu too stable.", "r²SCAN+rVV10 puts Cu's and Ag's filled d levels too high, so such a compound's gap is typically 0.6 to 1.1 eV too narrow, and can close."], "values": {"mean_charges_e": {"N": -1.08, "H": 0.04, "Cu": 0.75, "C": 0.47, "O": -1.19, "Cl": -0.67}, "charges_of_unlike_sites_e": {"C1": 0.29, "C2": 1.0, "C3": 0.3}, "mean_basin_volumes_Å3": {"N": 8.5, "H": 6.1, "Cu": 13.2, "C": 9.0, "O": 19.8, "Cl": 30.6}}, "structure": {"cell": {"a": 11.494, "b": 8.53, "c": 8.085, "beta": 130.55}, "sites": [["N", "4i", 0.0831, 0, 0.7338], ["H", "4i", 0.3261, 0, 0.9474], ["H", "8j", 0.0718, 0.2435, 0.6993], ["H", "8j", 0.1738, 0.1485, 0.6328], ["H", "8j", 0.2432, 0.104, 0.0403], ["Cu", "4i", 0.0883, 0, 0.2454], ["C", "4i", 0.2342, 0, 0.9545], ["C", "4i", 0.2898, 0, 0.4607], ["C", "8j", 0.0719, 0.1414, 0.6182], ["O", "4i", 0.4201, 0, 0.5943], ["Cl", "4g", 0, 0.2106, 0]], "relaxed_in": "r²SCAN+rVV10", "starting_structure": "a measured one from the Crystallography Open Database"}, "ground_state": {"method": "r²SCAN+rVV10", "program": "our DFT code", "energy_above_hull_meV_per_atom": 221, "magnetic_order": "none"}, "notes_on_the_results": {"notes": ["The remaining notes are on the crystal's structure and ground state.", "Its volume ends 5% smaller than in the measured structure from which it began. The calculation leaves out thermal and zero-point expansion."]}, "run_times": {"this_property": ["Our DFT code, r²SCAN+rVV10 single point with Bader charges (30 atoms, 144 k-points): 28 s on 16 vCPUs (AMD EPYC)."]}}